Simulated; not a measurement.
{"formula": "Tb4GaSbS9", "space_group": "Aea2", "property": "relaxed structure and ground state", "method": {"name": "PBEsol", "program": "our DFT code", "in_general": "The crystal is relaxed with density functional theory in our DFT code, a plane-wave PAW code, using PBEsol, a GGA functional, with spin. DFT starts from a learned potential's guess (PET-MAD or PET-OMat) where that lies near the starting structure, and from the starting structure too where the guess goes far. A few collinear magnetic orders are tried wherever a moment survives, and the relaxation keeps the starting symmetry unless such an order lowers it. All this is at 0 K, for perfectly ordered crystals, without zero-point energy, spin–orbit coupling, a Hubbard U or long-range dispersion forces.", "caveats": ["Holding 4f in the core can leave false steps in formation energy against La and Lu, which keep it in the valence. We haven't measured them in PBEsol. A frozen 4f shell overstates the lanthanides' contraction. In our r²SCAN tests against measured cells, insulators' volumes were typically 2% too large with Pr or Nd and 1 to 2% too small with Dy to Tm, against 0.5% too large with Y, La or Lu.", "Our PAW files hold the 4f electrons of Tb in the core, as those of a trivalent ion, so its 4f moments and levels are left out unless a method treats that shell by name."]}, "notes": ["Tb is calculated as trivalent, with its 4f electrons held in the core, so their moment and levels are left out. Its PAW file is pslibrary's, regenerated by Quantum ESPRESSO 7.5's atomic code with an added f projector that was set by agreement with VASP.", "Holding 4f in the core can leave false steps in formation energy against La and Lu, which keep it in the valence. We haven't measured them in PBEsol. A frozen 4f shell overstates the lanthanides' contraction. In our r²SCAN tests against measured cells, insulators' volumes were typically 2% too large with Pr or Nd and 1 to 2% too small with Dy to Tm, against 0.5% too large with Y, La or Lu."], "structure": {"cell": {"a": 13.386, "b": 13.654, "c": 13.96}, "sites": [["Tb", "8b", 0.1013, 0.1738, 0], ["Tb", "8b", 0.1033, 0.1089, 0.4518], ["Tb", "8b", 0.1837, 0.1664, 0.7191], ["Tb", "8b", 0.1848, 0.3912, 0.4919], ["Ga", "8b", 0.0916, 0.3948, 0.2282], ["Sb", "8b", 0.1127, 0.4161, 0.7619], ["S", "4a", 0, 0, 0.0079], ["S", "4a", 0, 0, 0.6333], ["S", "8b", 0.0103, 0.1975, 0.8219], ["S", "8b", 0.0673, 0.2531, 0.5775], ["S", "8b", 0.0823, 0.0945, 0.2543], ["S", "8b", 0.1004, 0.4068, 0.9384], ["S", "8b", 0.1915, 0.3014, 0.1322], ["S", "8b", 0.1982, 0.489, 0.3174], ["S", "8b", 0.2433, 0.2342, 0.3857], ["S", "8b", 0.2472, 0.0576, 0.0722]], "relaxed_in": "PBEsol", "starting_structure": "a measured one from the Crystallography Open Database", "before_relaxation": {"space_group": "Aea2", "cell": {"a": 13.53, "b": 13.85, "c": 14.05}, "sites": [["Tb", "8b", 0.1008, 0.1716, 0], ["Tb", "8b", 0.1036, 0.1113, 0.4472], ["Tb", "8b", 0.1824, 0.1658, 0.7167], ["Tb", "8b", 0.1864, 0.3908, 0.4897], ["Ga", "8b", 0.0919, 0.3949, 0.2266], ["Sb", "8b", 0.1129, 0.4203, 0.7594], ["S", "4a", 0, 0, 0.0079], ["S", "4a", 0, 0, 0.6345], ["S", "8b", 0.0088, 0.1957, 0.8211], ["S", "8b", 0.0681, 0.2531, 0.5738], ["S", "8b", 0.0814, 0.0941, 0.2491], ["S", "8b", 0.0994, 0.4105, 0.9327], ["S", "8b", 0.1901, 0.3014, 0.1312], ["S", "8b", 0.1971, 0.4887, 0.3149], ["S", "8b", 0.2458, 0.2342, 0.3837], ["S", "8b", 0.2489, 0.0573, 0.0688]]}}, "values": {"volume_Å3_per_atom": 21.26, "density_g_per_cm3": 5.81, "formation_energy_eV_per_atom": -1.613, "band_gap_eV": 2.09, "least_direct_gap_eV": 2.15, "magnetic_order_without_4f_moments": "none"}, "measured": ["Measured at an unlisted temperature: a = 13.530 Å, b = 13.850 Å and c = 14.050 Å (Chen et al., Journal of the American Chemical Society, 2011; COD 4105842). The relaxed volume is 3.1% smaller. In the measured cell, the relaxed fractional coordinates put every atom within 0.07 Å of its measured place."], "notes_on_the_results": {"notes": ["Relaxed Tb₄GaSbS₉: space group Aea2, 60 atoms in the primitive cell, 21.26 Å³ per atom, 5.81 g/cm³", "Neighbours: Tb1 has 7 S (6 at 2.69 to 2.81 and 1 at 3.30 Å) [2 more S at 3.72 to 3.81 Å]. Tb2 has 9 S (6 at 2.68 to 2.78 and 3 at 3.25 to 3.64 Å). Tb3 has 8 S (6 at 2.69 to 2.79 and 2 at 3.32 to 3.56 Å). Tb4 has 7 S at 2.67 to 2.98 Å [1 more S at 3.73 Å]. Ga has 4 S at 2.27 to 2.31 Å [GaS₄ tetrahedron, angles 106 to 112°]. Sb has 4 S (2 at 2.47, 1 at 2.62 and 1 at 2.83 Å) [SbS₄, all to one side, with angles of 79 to 157°; 2 more S at 3.39 to 3.46 Å]. S1 has 4 Tb (2 at 2.74 and 2 at 2.89 Å). S2 has 2 Ga at 2.31 Å (110° apart) and 4 Tb (2 at 3.25 and 2 at 3.56 Å). S3 has 1 Ga at 2.27 Å and 3 Tb (1 at 2.76, 1 at 2.79 and 1 at 3.55 Å). S4 and S9 have 4 Tb at 2.68 to 2.78 Å. S5 has 2 Sb at 2.47 and 2.62 Å and 2 Tb at 2.78 and 3.32 Å. S6 has 1 Sb at 2.47 Å and 4 Tb at 2.74 to 3.30 Å. S7 has 1 Ga at 2.28 Å and 3 Tb (1 at 2.77, 1 at 2.81 and 1 at 2.84 Å). S8 has 1 Ga at 2.29 Å, 2 Tb at 2.78 and 2.79 Å and 1 Sb at 2.83 Å. S10 has 4 Tb (1 at 2.67, 1 at 2.70 and 2 at 2.71 Å). The shortest Tb–Sb distance is 3.59 Å, Ga–Ga 3.78 Å, Tb–Ga 3.78 Å, Sb–Sb 3.79 Å, Tb–Tb 3.93 Å and Ga–Sb 4.00 Å.", "Formation energy: −1.613 eV per atom, from hcp Tb (space group P6_3/mmc), α-Ga (space group Cmce), rhombohedral Sb (space group R-3m) and orthorhombic S₈ (space group Fddd).", "Magnetism: no moments survive from a start with parallel spins. Tb's 4f moment is left out, since its 4f electrons are held in the core.", "Band gap (PBEsol): 2.09 eV, indirect, from a point near k = (0.33, 0, 0) to the zone-boundary point k = (0, 0, 1). The least direct gap is 2.15 eV, at a point near k = (0.22, 0, 0). Here k is in the reciprocal axes of the conventional cell."]}, "run_times": {"this_calculation": ["The learned potential PET-OMat, first guess at the structure, which DFT may not use (60 atoms): 9 s on 4 vCPUs (AMD EPYC).", "Our DFT code, PBEsol single point, 2 runs (60 atoms): 39 s (32 k-points) and 40 s (8 k-points, spin-polarised) on 16 vCPUs (AMD EPYC).", "Our DFT code, PBEsol relaxation (60 atoms, 8 k-points, 8 steps): 2.3 min on 16 vCPUs (AMD EPYC).", "Our DFT code, PBEsol single point with band energies, 2 runs (60 atoms, 8 k-points): 2.2 min (bands at 31 k-points) and 4.1 min (bands at 47 k-points) on 16 vCPUs (AMD EPYC).", "Together these used 2.7 vCPU-hours."]}}